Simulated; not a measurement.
{"formula": "Zr4TiFe5", "space_group": "P4/mmm", "property": "Bader charges", "method": {"name": "r²SCAN, with Bader's analysis of the density", "program": "our DFT code", "known_error": "In our tests on over 100 crystals, our DFT code's and VASP's mean charges of an element differed by 0.01 e in the median, and by about 0.3 e at most, in perchlorates, where our DFT code's match a calculation with all the electrons."}, "notes": ["Sites are numbered by element in the order of the structure's list, and are given only where an element's atoms differ by 0.05 e or more.", "A Bader charge is not an oxidation state: in a salt it's usually smaller, and in an alloy it also counts how the atoms share the space.", "Our own script averages the atoms' charges, and gives any maximum of the density on a bond between two like atoms of a non-metal or metalloid to those atoms.", "Electrons between the atoms, as in an electride, count as an atom's unless the density has a maximum there.", "The remaining notes are on the crystal's structure and ground state.", "r²SCAN puts the magnetic metals Cr, Fe and Co too low in energy beside many of their compounds, so one that has been made can seem unstable, most of all where that element is among its competing phases.", "r²SCAN can give a metal moments that are too large, or that the real one lacks, and can choose the wrong order."], "structure": {"cell": {"a": 3.188, "c": 15.867}, "sites": [["Zr", "2g", 0, 0, 0.1953], ["Zr", "2g", 0, 0, 0.3982], ["Ti", "1a", 0, 0, 0], ["Fe", "1d", 0.5, 0.5, 0.5], ["Fe", "2h", 0.5, 0.5, 0.089], ["Fe", "2h", 0.5, 0.5, 0.2955]], "relaxed_in": "r²SCAN", "starting_structure": "a calculated one from the Alexandria database"}, "values": {"mean_charges_e": {"Zr": 1.21, "Ti": 1.16, "Fe": -1.2}, "charges_of_unlike_sites_e": {"Fe1": -1.22, "Fe2": -1.15, "Fe3": -1.23}, "mean_basin_volumes_Å3": {"Zr": 14.7, "Ti": 11.1, "Fe": 18.3}}, "ground_state": {"method": "r²SCAN", "program": "our DFT code", "energy_above_hull_meV_per_atom": 121, "magnetic_order": "ferrimagnetic"}, "run_times": {"this_property": ["Our DFT code, r²SCAN single point with Bader charges (10 atoms, 512 k-points, spin-polarised): 1.7 min on 4 vCPUs (AMD EPYC)."]}}